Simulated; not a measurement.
{"formula": "LaNiPdSnSb", "space_group": "P4/nmm", "property": "optical response and colour of a metal", "method": {"name": "r²SCAN", "program": "dft", "known_error": "In our tests on 21 metals, its reflectance near 633 nm missed the measured one by 4 percentage points in the median, but by 19 to 28 in copper, TiN and AuAl₂, and in an earlier test by 38 in VN."}, "notes": ["The spectrum is that of independent particles, without local fields or spin–orbit coupling. The free electrons' damping isn't calculated, but taken as 0.1 eV. The transitions between bands are smeared by 0.1 eV, and their lifetimes, which would smooth peaks and dips, are left out.", "A reflectance is a flat surface's at normal incidence, and the colour is that of its mirror reflection in daylight. They and ε are means over polarisations. The film is free-standing and has that mean ε, and the sunlight is AM1.5G. The sphere is far smaller than the wavelength, and a value for a range is a mean over photon energy.", "r²SCAN misplaces the f levels of La, so the transitions from or to them are unreliable.", "The lowest plasmon is taken as the first energy at which ε₁ rises through zero with an ε₂ under 2, or under 5 if that zero is sharp. The strongest peak of energy loss can lie far higher. Over 8 eV ε₁ often grazes zero, so the plasmon can be many eV wide, and another zero could have counted. Its energy hasn't been tested against measurement."], "values": {"unscreened_plasma_energy_of_free_electrons_eV": 4.4, "least_unscreened_plasma_energy_over_polarisations_eV": 3.9, "polarisation_of_plasmon_and_onset": "across c", "lowest_plasmon_eV": 13.22, "interband_onset_eV": null, "reflectance_percent": {"450 nm": 39, "550 nm": 45, "633 nm": 51, "650 nm": 52}, "permittivity_at_633_nm": {"ε1": -1.9, "ε2": 13}, "interband_ε2": {"0.5 eV": 49, "0.75 eV": 33, "1 eV": 19, "1.25 eV": 15, "1.5 eV": 15, "2 eV": 13, "3 eV": 11, "5 eV": 8.4}, "plasmonic_quality_−ε1/ε2_at_633_nm": 0.14, "colour_CIELAB": {"L*": 73, "a*": 2, "b*": 7, "C*": 8}, "sunlight_absorbed_by_an_opaque_piece_percent": 46, "daylight_through_a_10_nm_film_percent": 36, "width_of_hyperbolic_range_eV": 0.0, "absorption_of_a_small_sphere_in_water_um2_per_um3": {"400 to 700 nm": 19, "700 to 1350 nm": 8.1}, "mean_interband_ε2_from_800_to_2500_nm": 24}, "structure": {"origin_choice": 2, "cell": {"a": 4.45, "c": 10.837}, "sites": [["La", "2c", 0.25, 0.25, 0.2285], ["Ni", "2a", 0.75, 0.25, 0], ["Pd", "2c", 0.25, 0.25, 0.6416], ["Sn", "2b", 0.75, 0.25, 0.5], ["Sb", "2c", 0.25, 0.25, 0.8851]], "relaxed_in": "r²SCAN", "starting_structure": "a calculated one from the Open Quantum Materials Database"}, "ground_state": {"method": "r²SCAN", "program": "dft", "energy_above_hull_meV_per_atom": 21, "magnetic_order": "none"}, "notes_on_the_results": {"notes": ["The free electrons' plasma energy is 4.40 eV (4.6 across c and 3.9 along c). The plasmon is given for light polarised across c, where the crystal conducts best. That polarisation's ε₁ first rises through zero at 1.43 eV, but with an ε₂ of 19 that is too damped to count as a plasmon. The lowest zero that is sharp, or has little loss, is the plasmon at 13.22 eV.", "For light polarised across c, the ε₂ of the transitions between bands is already over 1 at 0.3 eV, the lowest energy that is looked at, so no onset is given. A clear window, in which it stays under 1 just above the plasmon, is looked for only where the plasmon lies under 5 eV.", "At 633 nm, by axis, ε is −5.6 + 14i across c and 5.6 + 12i along c. Depending on the polarisation, it reflects 57% across c and 40% along c, a contrast of 18 points by the unrounded values.", "Between 0.5 and 5 eV, a small sphere of it in water absorbs with its most prominent peak at 1.43 eV, where its cross-section for each volume is 11 μm² per μm³ and ε is −1.9 + 8.1i for the polarisation that absorbs most. By 5 eV that cross-section has risen further, to 49. The sphere's plasmon needs ε₁ near −3.5 and a small ε₂.", "From 4.62 eV to 5.63 eV, ε₁ is negative for one polarisation and positive for another, and that is the widest of several such stretches. But to count as hyperbolic it has to be larger in size than ε₂ in both, and no such range is 0.05 eV wide. Within that stretch it comes nearest at 5.04 eV, where ε is 1.9 + 8.2i across c and −2.1 + 9.0i along c."]}, "run_times": {"this_property": ["r²SCAN single point with independent-particle optics (10 atoms, 294 k-points, 147-point k-mesh for the optics, 184 bands, k·p interpolation between the k-points): 2.3 min on 4 vCPUs (AMD EPYC)."]}}